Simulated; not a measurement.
{"formula": "Ge8Se7S", "space_group": "P-1", "property": "doping limits", "method": {"name": "r²SCAN+rVV10 supercells of the charged native defects, at one k-point, corrected for their size, and set against HSE06's band edges, with the energies of some that come near setting a limit from a larger supercell of 192 atoms", "program": "VASP 6.6.1, with our DFT code for the band edges and the permittivity, and pydefect 0.10.1 for the correction", "known_error": "Where two crystals' limits differed by 0.75 eV or more, the one with the lower value had reached the higher measured carrier density in 26 of 26 p-type pairs, mostly against three oxides, and 36 of 47 n-type ones, and in wide gaps the limits can be too hopeful by 0.7 eV or more."}, "notes": ["A limit is the Fermi level at which the first of these native defects costs nothing, and says nothing of whether a dopant dissolves or is shallow."], "caution": "The crystal's structure or ground state is in some doubt; see the notes after the results.", "structure": {"cell": {"a": 8.805, "b": 8.805, "c": 11.539, "alpha": 73.81, "beta": 73.65, "gamma": 62.17}, "sites": [["Ge", "2i", 0.088, 0.2162, 0.1227], ["Ge", "2i", 0.0898, 0.4721, 0.6256], ["Ge", "2i", 0.1533, 0.0244, 0.8768], ["Ge", "2i", 0.1587, 0.7781, 0.3762], ["Ge", "2i", 0.3332, 0.7267, 0.6297], ["Ge", "2i", 0.3495, 0.4641, 0.1214], ["Ge", "2i", 0.4004, 0.2845, 0.8785], ["Ge", "2i", 0.409, 0.0274, 0.3754], ["Se", "2i", 0.0305, 0.5211, 0.1459], ["Se", "2i", 0.1023, 0.0964, 0.3512], ["Se", "2i", 0.1471, 0.1537, 0.6481], ["Se", "2i", 0.2808, 0.7701, 0.1469], ["Se", "2i", 0.358, 0.3437, 0.3496], ["Se", "2i", 0.3936, 0.4076, 0.6505], ["Se", "2i", 0.4698, 0.9778, 0.8529], ["S", "2i", 0.2156, 0.7361, 0.8467]], "relaxed_in": "r²SCAN+rVV10", "starting_structure": "an ordered model of a disordered alloy, made by putting other elements into a structure from the Materials Project or the Crystallography Open Database and relaxing it with the learned potential PET-OMat"}, "values": {"host_band_gap_eV": 1.41, "p_type_limit_above_valence_band_eV": -0.29, "n_type_limit_below_conduction_band_eV": 0.53, "growth_for_these_limits": "the only one that competing phases leave"}, "ground_state": {"method": "r²SCAN+rVV10", "program": "our DFT code", "energy_above_hull_meV_per_atom": 30, "magnetic_order": "none"}, "notes_on_the_results": {"notes": ["The limits are from vacancies of Ge, Se and S; interstitial Ge, Se and S; the antisites S on Ge, Se on Ge, Ge on S and Ge on Se. Of the sites of Ge and Se, only three each were calculated. Net charges are in brackets, with any spin. With its electrons paired, each is taken at its usual charges. Unpaired electrons are tried where one of those states has a level for them. A listed state needn't be the defect's stable one anywhere in the gap, and at a high charge may include carriers that the host traps beside it. The supercell has 96 atoms, and its images lie 12.4 Å apart. There, at one mean-value k-point, away from Γ, VASP relaxed 160 defect structures with PBEsol, and then, with r²SCAN+rVV10, each defect's best at each charge that it held. A relaxation stops, often at its first step in the second functional, once it is predicted to gain under 4 meV more in the first or 8 meV in the second, and that gain is counted. One that runs out of steps may have up to 50 meV left. The size correction (after Kumagai and Oba) uses a static permittivity of 17 to 22 by axis.", "Aligned by the mean electrostatic potential, HSE06's valence-band top lies 0.14 eV below r²SCAN+rVV10's, and its conduction-band bottom 0.20 eV above r²SCAN+rVV10's, whose gap is 1.07 eV with the supercell's settings. The chemical potentials are bounded by the crystal's competing phases, calculated in our DFT code with r²SCAN+rVV10 at 0 K. Any lower form of its own formula is ignored. These energies put the crystal 30 meV per atom above its competing phases of other formulas, which is within the functional's error, so it is taken as level with them, which narrows the chemical potentials' range or fixes them.", "With r²SCAN+rVV10, VASP also relaxed the defects that come within 0.2 eV of setting a limit in a larger supercell, of 192 atoms whose images lie 16.4 Å apart, and corrected them likewise. That changed their energies by −0.26 eV for interstitial Ge (4+), −0.06 eV for the S vacancy (2+), −0.18 eV for interstitial Ge (2+) and −0.05 eV for the Ge vacancy (2−). The results include those changes, while the structures and the other defects' energies are the first cell's. The first cell alone gave a p-type limit of −0.36 eV and an n-type limit of 0.51 eV. In our tests, doubling the cell once more moved such defects' pinning levels by 0.03 eV on average, either way, and by 0.16 at most.", "p-type limit: −0.29 eV, counted from the valence-band top into the gap, and so inside the band. Only with the Fermi level there would interstitial Ge (4+) cost nothing. By HSE06's edges that is too near the edge to tell whether p-type doping is hindered. This is with chemical potentials, counted from the elements at 0 K, of 0.00 eV for Ge, −0.48 eV for Se and −0.60 eV for S, in equilibrium with elemental Ge, solid GeS₂ from the Materials Project and solid GeSe from Alexandria.", "In that growth, with the Fermi level at the valence-band top, the formation energies, in the order in which the donors would pin it, are 1.17 eV for interstitial Ge (4+), 0.91 eV for interstitial Ge (2+), 1.02 eV for the S vacancy (2+), 1.15 eV for the Se vacancy (2+), 1.94 eV for Se on Ge (2+), 2.38 eV for S on Ge (2+), 1.59 eV for the S vacancy (+, spin 1/2), 1.60 eV for the Se vacancy (+, spin 1/2), 1.95 eV for Se on Ge (+, spin 1/2) and 2.43 eV for S on Ge (+, spin 1/2). Where a defect costs more at a greater charge, by these energies it never takes that charge with the Fermi level in the gap. Interstitial Ge (4+) has 3 Se at 2.36 to 2.42 Å and 1 Ge at 2.48 Å, and one Ge atom has moved 0.7 Å away from it.", "n-type limit: 0.53 eV, counted from the conduction-band bottom into the gap. With the Fermi level there, the Ge vacancy (2−) costs nothing. This is in the same growth.", "In that growth, with the Fermi level at the conduction-band bottom, the formation energies, in the order in which the acceptors would pin it, are −1.07 eV for the Ge vacancy (2−), 0.10 eV for Ge on S (2−), 0.11 eV for Ge on Se (2−), 0.84 eV for the S vacancy (2−), 0.86 eV for interstitial S (2−), 0.87 eV for the Se vacancy (2−), 1.07 eV for interstitial Se (2−), 0.91 eV for Ge on S (−, spin 1/2), 0.92 eV for Ge on Se (−, spin 1/2), 1.29 eV for the S vacancy (−, spin 1/2), 1.30 eV for the Se vacancy (−, spin 1/2), 1.53 eV for interstitial S (−, spin 1/2) and 1.94 eV for interstitial Se (−, spin 1/2). Around the Ge vacancy (2−), its 3 nearest Se (at first 2.55 Å away) move about 0.05 Å outwards.", "Interstitial Ge (3+) is left out, since it doesn't hold that charge here, and takes electrons from the valence band or from distant atoms. Whether a defect holds a charge was tested only in PBEsol or r²SCAN, so a state that is left out might be held with the Fermi level between r²SCAN's band edge and HSE06's. The p-type limit lies beyond r²SCAN's own band edge, so such a state could pin the Fermi level sooner. A hole or an electron in a wide orbital that is made of a band's own states is taken to move with that band's edge from r²SCAN to HSE06. The formation energies above include that change, which is 0.14 eV for Se on Ge (+, spin 1/2).", "The remaining notes are on the crystal's structure and ground state.", "At its size, the gap in r²SCAN+rVV10 is typically 20 to 40% too narrow, by our tests, and can be under half the real one."]}, "run_times": {"this_property": ["Our DFT code, r²SCAN single point, 2 runs (32 atoms): 56 s (18 k-points) and 95 s (60 k-points) on 4 vCPUs (Intel Xeon).", "Our DFT code, r²SCAN single point with band energies (32 atoms, 18 k-points, bands at 68 k-points): 4 s on one H100 GPU.", "Our DFT code, r²SCAN single point with band energies, 2 runs (32 atoms): 54 s (32 k-points, bands at 4 k-points) and 77 s (18 k-points, bands at 52 k-points) on 4 vCPUs (Intel Xeon 6975P-C).", "Our DFT code, HSE06 single point with band energies (32 atoms, 12 k-points, bands at 9 k-points): 14 min on 32 vCPUs (Intel Xeon).", "Our DFT code, r²SCAN DFPT Γ-point phonons, permittivity and Born charges with their ground state (32 atoms, 48 k-points, 100-point k-mesh for the density and further k-points of its own for the field's response): 9.6 min on 32 vCPUs (AMD EPYC).", "pydefect, finite-size charge corrections, 187 runs: 1 to 5 s each on 4 vCPUs, summing to 6.8 min.", "Its runs, timed or not, include those on the perfect crystal, and any on an element, but not those behind its hull of competing phases."]}}